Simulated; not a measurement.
{"formula": "Al(OH)2I·2H2O", "space_group": "C2/c", "property": "effective masses", "method": {"name": "r²SCAN+rVV10 without spin–orbit coupling or phonons, as the bare bands' conductivity masses, averaged over each edge's carriers at 300 K", "program": "The DFT code and BoltzTraP2 26.3.1", "known_error": "We have no test on bands as narrow as its holes', whose masses depend strongly on the functional, and whose real carriers often hop as small polarons, while in our tests the electrons' masses of 12 semiconductors were 8% off HSE06's."}, "notes": ["A carrier's mass is the harmonic mean over directions.", "The distance to the next band is the least at one k-point, among the states within 0.1 eV of the edge.", "Spin–orbit coupling on its heavy atoms can change the masses markedly.", "Coordinates of k are in the reciprocal axes of the conventional cell.", "The remaining notes are on the crystal's structure and ground state.", "The gap in r²SCAN+rVV10 is typically 20 to 30% too narrow, by our tests.", "With spin–orbit coupling a gap in r²SCAN+rVV10 is usually too narrow, so it needn't be nearer the real one than the gap without."], "values": {"electron_mass_mₑ": 0.4, "electron_masses_by_direction_mₑ": {"at 17° from a": 0.37, "at 17° from the normal to the ab plane": 0.4, "along b": 0.42}, "electron_density_of_states_mass_mₑ": 0.39, "effective_density_of_conduction_states_at_300_K_per_cm3": 6.1e+18, "conduction_bottom_at": "Γ", "distance_to_the_next_conduction_band_eV": 1.69, "hole_mass_mₑ": 10, "hole_masses_by_direction_mₑ": {"along b": 7.5, "along c": 8.8, "normal to the bc plane": 18}, "hole_density_of_states_mass_mₑ": 13, "effective_density_of_valence_states_at_300_K_per_cm3": 1.1e+21, "valence_top_at": "near k = (0.09, 0, −0.13)", "distance_to_the_next_valence_band_eV": 0.0}, "structure": {"cell": {"a": 9.546, "b": 13.448, "c": 5.171, "beta": 121.73}, "sites": [["Al", "4e", 0, 0.0489, 0.25], ["O", "8f", 0.122, 0.0396, 0.6691], ["O", "8f", 0.1388, 0.1605, 0.2743], ["H", "8f", 0.0899, 0.2127, 0.1187], ["H", "8f", 0.2239, 0.072, 0.8126], ["H", "8f", 0.2454, 0.1457, 0.2997], ["I", "4e", 0, 0.6468, 0.25]], "relaxed_in": "r²SCAN+rVV10", "starting_structure": "a calculated one from the Alexandria database"}, "ground_state": {"method": "r²SCAN+rVV10", "program": "dft", "energy_above_hull_meV_per_atom": 0, "magnetic_order": "none"}, "notes_on_the_results": {"notes": ["The valence band comes within 0.02 eV of its top at Γ too."]}, "run_times": {"this_property": ["r²SCAN+rVV10 single point with band energies, 6 runs (24 atoms, 45 k-points): from 3 s (bands at 51 k-points) to 22 s (bands at 320 k-points) on 16 vCPUs, summing to 77 s.", "r²SCAN+rVV10 single point with band energies (24 atoms, 45 k-points, bands at 1 k-point): 19 s on 4 vCPUs (Intel Xeon).", "BoltzTraP2, band interpolation and Boltzmann transport (24 atoms, 6 bands, 633 irreducible k-points): 24 s on 4 vCPUs (AMD EPYC).", "Together these used 23 vCPU-minutes."]}}